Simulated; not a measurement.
{"formula": "CsRbSeF6", "space_group": "P3m1", "property": "band gap", "method": {"name": "HSE06, without phonons or spin–orbit coupling, but for the values that name the coupling", "program": "dft"}, "notes": ["HSE06's band edges were sought on its k-mesh, at points where the ground state's bands lie at or near their edges, and where its own levels pointed to a narrower gap. So a place that symmetry doesn't fix is usually taken from those bands, and is only rough.", "Coordinates of k are in the reciprocal axes of the conventional cell."], "structure": {"cell": {"a": 6.218, "c": 4.773}, "sites": [["Cs", "1a", 0, 0, 0], ["Rb", "1b", "1/3", "2/3", 0.4115], ["Se", "1c", "2/3", "1/3", 0.7201], ["F", "3d", 0.4998, 0.5002, 0.9155], ["F", "3d", 0.8056, 0.1944, 0.4838]], "relaxed_in": "r²SCAN", "starting_structure": "a guess, made by putting other elements into another crystal's structure, and relaxing or resizing it with learned potentials"}, "values": {"band_gap_eV": 5.65, "gap_type": "indirect", "valence_top_at": "K", "conduction_bottom_at": "Γ", "least_direct_gap_eV": 6.06, "least_direct_gap_at": "near k = (0.33, 0, 0.5)", "band_gap_with_spin_orbit_eV": 5.6}, "ground_state": {"method": "r²SCAN", "program": "dft", "energy_above_hull_meV_per_atom": 4, "band_gap_eV": 4.63, "magnetic_order": "none"}, "notes_on_the_results": {"notes": ["The gap with spin–orbit coupling is HSE06's, less the 0.05 eV that the coupling takes from the gap in r²SCAN on this structure."], "on_the_method": {"known_error": "In our tests on ten ionic halides to which it gave 4 to 6 eV, HSE06 was 1.1 to 2.6 eV narrower than the measured band gap."}}, "run_times": {"this_property": ["HSE06 single point with band energies (9 atoms, 36 k-points, bands at 3 k-points): 15 s on 16 vCPUs (Intel Xeon).", "r²SCAN+SOC single point with band energies (9 atoms, 80 k-points, with a search for the band edges over many further k-points): 13 s on 16 vCPUs (Intel Xeon).", "Together these used 7.5 vCPU-minutes.", "Of these, the runs added for a study of the band edges with spin–orbit coupling (methods run: r²SCAN+SOC) used 3.5 vCPU-minutes.", "A calculation may also rest on runs that weren't added for it."]}}